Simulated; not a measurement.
{"material": "amorphous SiO₂/largely crystalline HfO₂ with an oxide layer of 50% Ag and 50% Mg", "family": "dipole layers between amorphous silica and largely crystalline hafnia", "design": {"dopant": "Mg", "codopant": "Ag", "share": 50}, "added_cations_1e14_per_cm2": {"Ag": 3.63, "Mg": 3.63}, "method": "Learned potentials made this structure. NEP89 quenched the two films, and PET-MAD relaxed them, and then, with every mass set to 25 u, melted the middle of the stack at 5000 K, held it at 3200 K for 4.5 ps, cooled it to 1400 K in 9 ps and then to 100 K, and relaxed it. r²SCAN at 500 eV (PAW, Γ point, dipole correction) then relaxed it for up to 12 steps, towards 0.12 eV/Å. Atoms tagged 0 stayed where the potentials put them, and those tagged 2 moved as one body. The undoped stacks' and crystalline oxides' values were calculated beforehand in the DFT code, with the same PAW files. A threshold shift is the vacuum step of a blank, which is the same stack with a layer of HfO₂, less this stack's.", "check_against_measurements": "This method missed its check: for six elements, differences between mean shifts were 0.32 V off, where 0.25 was allowed and predicting no change gives 0.44. That supports a large change's direction, and not its size. The other quantities are unchecked. No measured shift was compared for Ag.", "limits": "There is no silicon channel, gate metal or fixed charge, and the layer was put at the interface by hand. The potentials have no explicit long-range electrostatics. PET-MAD's energies favour large dipoles more than r²SCAN's do, so it probably exaggerates differences between layers. The slab's free faces can set its gap. The melt's height is fixed by an assumed volume for each oxide, which the added thickness mostly repeats.", "note": "This is one small glass. Its step scatters from glass to glass by 0.6 to 1.2 V, depending on the layer, so only the mean of many is a prediction. A state's shares are as the DFT code divides it among the atoms, and another division would give other shares.", "zero_of_the_shifts": "The blank only adds HfO₂ to HfO₂, which should shift nothing, yet its vacuum step lies 0.26 ± 0.05 V from that of the stack with no layer, for an unknown cause. So the zero of these shifts is unsure by about that much, and those from the blank were mostly more negative than the measured ones.", "threshold_shift_of_all_cells_V": {"mean": -0.776, "standard_error": 0.081, "cells": 123, "mean_from_the_stack_with_no_layer": -0.506}, "r2SCAN": {"vacuum_step_hafnia_less_silica_eV": -1.376, "slab_gap_eV": 2.736, "highest_filled_state_shares": {"O": 0.38, "Si": 0.02, "Hf": 0.0, "Ag": 0.59, "Mg": 0.0}, "lowest_empty_state_shares": {"O": 0.42, "Si": 0.03, "Hf": 0.04, "Ag": 0.48, "Mg": 0.04}, "threshold_shift_V": 0.147, "largest_force_left_eV_per_angstrom": 0.431, "dopants": {"Ag": {"effective_coordination_number": 2.38, "oxygen_bond_angstrom": 2.183, "share_of_its_oxygens_on_Si": 0.67, "share_of_its_oxygens_on_Hf": 0.33}, "Mg": {"effective_coordination_number": 4.08, "oxygen_bond_angstrom": 1.986, "share_of_its_oxygens_on_Si": 0.36, "share_of_its_oxygens_on_Hf": 0.71}}, "Si_O_Si_bridges": 45, "oxygens_on_one_Si": 6, "O_O_bonds": 0}, "structure_from_the_learned_potentials": {"cell_angstrom": [10.5, 10.5, 28.0], "elements": "O Si O O Si Si O O O O O Si O Si O Si O O Si O O O O Si Si O Si O Si O Si O O O Si Si O O Si O O O Si O Si O Si Si Si O O O Si Si O O O Si O O O O O O O Si O O O O O O O O O Hf Hf O O O O O O O O Hf O O O O O O O Hf O O O O O O Hf Hf O O O O Hf O Hf Hf O O O Hf Hf O O O O Hf O O O Hf O Hf O O O Hf Hf Hf O Hf O Hf O Hf Hf Hf Hf O O Hf Ag O Mg Mg Ag Ag Mg O O O Mg Ag O O", "tags": "10000011001001100010110110111100101010111001000100110000111000100000101021221112222212211222121221111221111112211112122111212222222222111122111111111111111111", "positions_angstrom": [[8.422, 9.273, 9.545], [5.124, 1.172, 6.132], [5.323, 3.706, 8.47], [8.865, 1.651, 5.835], [7.66, 2.62, 6.354], [10.136, 1.412, 6.805], [10.059, 2.556, 13.057], [3.834, 0.616, 10.201], [8.237, 4.099, 6.101], [4.528, 6.225, 8.476], [1.894, 1.608, 15.261], [8.641, 9.618, 7.962], [7.549, 8.554, 5.11], [3.693, 1.238, 11.688], [3.206, 2.772, 11.798], [0.167, 6.698, 8.496], [8.772, 8.165, 7.26], [3.753, 8.69, 8.937], [2.947, 10.059, 9.313], [9.89, 0.076, 7.683], [9.852, 4.319, 10.159], [7.868, 1.232, 12.298], [0.75, 8.021, 7.7], [0.095, 5.438, 11.101], [1.329, 9.992, 11.811], [2.434, 0.303, 7.996], [7.253, 8.613, 10.525], [7.705, 7.637, 11.716], [2.359, 3.647, 10.744], [3.418, 4.398, 9.862], [5.025, 7.752, 8.52], [9.002, 6.321, 5.292], [6.283, 1.865, 10.204], [10.246, 2.674, 7.834], [9.466, 1.532, 12.006], [6.013, 2.256, 8.667], [10.366, 0.149, 12.088], [3.163, 4.462, 7.073], [10.313, 2.883, 9.492], [1.564, 4.853, 11.401], [6.433, 9.87, 11.137], [3.552, 1.296, 5.752], [1.809, 5.321, 6.77], [1.359, 8.58, 12.483], [9.44, 5.14, 6.32], [1.423, 5.681, 8.323], [2.34, 0.419, 6.386], [0.81, 5.918, 14.016], [8.935, 7.883, 5.651], [7.305, 10.165, 7.237], [1.634, 9.831, 10.224], [0.379, 7.394, 14.591], [4.047, 4.688, 8.465], [1.264, 8.144, 6.151], [5.156, 1.198, 7.77], [0.493, 4.634, 6.05], [6.215, 7.823, 9.578], [6.496, 0.924, 11.516], [9.475, 1.829, 10.375], [9.471, 5.82, 7.797], [0.996, 1.225, 5.98], [10.416, 8.448, 5.247], [10.249, 5.73, 12.693], [2.024, 6.709, 5.904], [6.22, 2.295, 5.642], [6.49, 9.203, 6.189], [7.465, 2.416, 7.958], [5.609, 8.139, 7.045], [10.47, 6.784, 10.129], [2.268, 9.375, 5.863], [1.395, 2.69, 9.866], [5.518, 10.246, 5.454], [4.236, 5.015, 22.84], [10.297, 2.707, 16.831], [6.72, 10.264, 21.072], [8.195, 3.264, 22.459], [9.232, 6.884, 18.811], [5.354, 8.422, 19.288], [10.314, 6.951, 17.167], [1.47, 3.261, 21.073], [4.238, 8.513, 22.836], [6.717, 3.265, 21.076], [9.442, 3.273, 20.872], [4.238, 1.514, 22.837], [2.591, 5.135, 19.05], [5.605, 5.015, 21.367], [4.195, 10.266, 20.88], [3.11, 0.058, 16.9], [6.31, 5.332, 15.153], [1.47, 6.761, 21.076], [1.796, 1.509, 22.887], [9.49, 1.516, 22.825], [2.552, 0.412, 12.501], [0.357, 5.012, 21.358], [3.76, 9.232, 14.458], [7.05, 8.515, 22.888], [1.795, 5.009, 22.888], [0.103, 1.522, 19.188], [0.628, 4.791, 15.195], [5.361, 1.614, 19.169], [1.51, 1.424, 17.322], [0.36, 8.51, 21.356], [4.192, 6.766, 20.881], [2.395, 6.738, 17.121], [5.754, 10.17, 17.497], [2.827, 1.476, 18.932], [6.275, 1.72, 17.35], [5.106, 6.873, 17.173], [6.55, 8.304, 17.519], [0.36, 1.51, 21.355], [7.051, 1.513, 22.886], [8.166, 1.147, 18.184], [2.233, 3.398, 17.331], [9.52, 10.235, 18.76], [3.725, 3.396, 18.814], [1.796, 8.512, 22.887], [2.397, 6.104, 13.737], [6.719, 6.764, 21.077], [1.473, 10.262, 21.07], [1.24, 5.165, 17.321], [7.53, 3.512, 17.548], [5.213, 5.053, 19.158], [9.489, 5.016, 22.832], [9.258, 2.985, 18.461], [9.49, 8.513, 22.828], [8.196, 6.762, 22.46], [4.19, 3.27, 20.882], [9.443, 6.765, 20.871], [7.048, 5.014, 22.89], [2.941, 3.26, 22.466], [8.196, 10.263, 22.457], [5.607, 1.514, 21.365], [9.446, 10.265, 20.871], [2.942, 10.26, 22.463], [0.106, 8.452, 19.298], [6.176, 5.042, 17.115], [2.87, 8.648, 18.848], [3.808, 6.819, 18.756], [2.942, 6.76, 22.466], [5.608, 8.515, 21.365], [4.088, 10.252, 18.757], [5.402, 1.349, 15.561], [10.223, 4.915, 18.86], [3.662, 0.592, 15.069], [4.335, 5.613, 14.45], [5.135, 1.153, 12.444], [1.334, 8.392, 17.66], [2.34, 8.037, 13.986], [7.001, 6.461, 13.421], [5.798, 8.689, 14.659], [0.368, 2.836, 14.784], [4.959, 3.368, 17.206], [0.34, 10.136, 17.252], [7.569, 6.333, 17.895], [9.368, 7.75, 15.659], [9.581, 8.254, 12.576], [7.604, 8.425, 15.794], [8.18, 8.706, 18.644]]}, "structure_after_r2SCAN": {"cell_angstrom": [10.5, 10.5, 28.0], "elements": "O Si O O Si Si O O O O O Si O Si O Si O O Si O O O O Si Si O Si O Si O Si O O O Si Si O O Si O O O Si O Si O Si Si Si O O O Si Si O O O Si O O O O O O O Si O O O O O O O O O Hf Hf O O O O O O O O Hf O O O O O O O Hf O O O O O O Hf Hf O O O O Hf O Hf Hf O O O Hf Hf O O O O Hf O O O Hf O Hf O O O Hf Hf Hf O Hf O Hf O Hf Hf Hf Hf O O Hf Ag O Mg Mg Ag Ag Mg O O O Mg Ag O O", "tags": "10000011001001100010110110111100101010111001000100110000111000100000101021221112222212211222121221111221111112211112122111212222222222111122111111111111111111", "positions_angstrom": [[8.387, 9.286, 9.55], [5.124, 1.172, 6.132], [5.323, 3.706, 8.47], [8.865, 1.651, 5.835], [7.66, 2.62, 6.354], [10.136, 1.412, 6.805], [9.828, 2.646, 12.798], [3.753, 0.664, 10.208], [8.237, 4.099, 6.101], [4.528, 6.225, 8.476], [1.184, 1.274, 15.019], [8.641, 9.618, 7.962], [7.549, 8.554, 5.11], [3.649, 1.278, 11.7], [3.084, 2.785, 11.819], [0.167, 6.698, 8.496], [8.772, 8.165, 7.26], [3.753, 8.69, 8.937], [2.94, 10.052, 9.317], [9.89, 0.076, 7.683], [9.714, 4.281, 10.059], [7.815, 1.044, 12.227], [0.75, 8.021, 7.7], [-0.08, 5.39, 11.02], [1.287, 9.967, 11.818], [2.434, 0.303, 7.996], [7.198, 8.612, 10.5], [7.593, 7.678, 11.739], [2.252, 3.648, 10.727], [3.349, 4.331, 9.826], [5.025, 7.752, 8.52], [9.002, 6.321, 5.292], [6.272, 1.876, 10.194], [10.246, 2.674, 7.834], [9.351, 1.49, 11.845], [6.013, 2.256, 8.667], [10.38, 0.224, 11.98], [3.163, 4.462, 7.073], [10.221, 2.847, 9.464], [1.417, 4.869, 11.308], [6.266, 9.841, 11.01], [3.552, 1.296, 5.752], [1.809, 5.321, 6.77], [1.201, 8.62, 12.602], [9.44, 5.14, 6.32], [1.423, 5.681, 8.323], [2.34, 0.419, 6.386], [0.279, 5.759, 13.944], [8.935, 7.883, 5.651], [7.305, 10.165, 7.237], [1.668, 9.73, 10.264], [-0.054, 7.263, 14.502], [4.047, 4.688, 8.465], [1.264, 8.144, 6.151], [5.156, 1.198, 7.77], [0.493, 4.634, 6.05], [6.235, 7.757, 9.545], [6.418, 0.871, 11.453], [9.315, 1.761, 10.226], [9.471, 5.82, 7.797], [0.996, 1.225, 5.98], [10.416, 8.448, 5.247], [9.878, 5.614, 12.541], [2.024, 6.709, 5.904], [6.22, 2.295, 5.642], [6.49, 9.203, 6.189], [7.465, 2.416, 7.958], [5.609, 8.139, 7.045], [10.382, 6.774, 10.104], [2.268, 9.375, 5.863], [1.277, 2.64, 9.923], [5.518, 10.246, 5.454], [3.437, 4.679, 22.503], [9.496, 2.322, 16.482], [5.922, 9.928, 20.735], [7.397, 2.928, 22.122], [8.464, 6.559, 18.475], [4.618, 8.08, 18.931], [9.629, 6.675, 16.912], [0.672, 2.925, 20.736], [3.439, 8.177, 22.499], [5.919, 2.929, 20.74], [8.644, 2.937, 20.535], [3.44, 1.178, 22.5], [1.856, 4.829, 18.735], [4.807, 4.679, 21.03], [3.397, 9.93, 20.542], [2.187, -0.473, 16.609], [5.81, 5.02, 14.827], [0.672, 6.425, 20.738], [0.997, 1.173, 22.55], [8.692, 1.18, 22.488], [2.541, 0.379, 12.534], [-0.442, 4.676, 21.021], [3.419, 8.887, 14.331], [6.251, 8.179, 22.551], [0.996, 4.673, 22.551], [-0.664, 1.132, 18.819], [-0.029, 4.607, 15.057], [4.579, 1.29, 18.84], [0.715, 1.061, 17.008], [-0.439, 8.174, 21.019], [3.393, 6.43, 20.544], [1.714, 6.477, 16.829], [4.96, 9.846, 17.147], [2.079, 1.119, 18.551], [5.511, 1.421, 17.059], [4.397, 6.552, 16.791], [5.83, 7.988, 17.148], [-0.438, 1.174, 21.018], [6.252, 1.177, 22.55], [7.37, 0.824, 17.891], [1.383, 3.054, 17.08], [8.684, 9.877, 18.432], [2.955, 3.071, 18.472], [0.997, 8.176, 22.55], [1.876, 5.816, 13.708], [5.921, 6.428, 20.74], [0.674, 9.926, 20.733], [0.509, 4.934, 17.098], [6.783, 3.177, 17.226], [4.459, 4.736, 18.836], [8.69, 4.68, 22.496], [8.494, 2.644, 18.116], [8.692, 8.177, 22.491], [7.398, 6.426, 22.123], [3.392, 2.934, 20.545], [8.644, 6.429, 20.534], [6.25, 4.678, 22.553], [2.142, 2.924, 22.129], [7.398, 9.927, 22.12], [4.809, 1.178, 21.028], [8.648, 9.929, 20.534], [2.144, 9.924, 22.126], [-0.664, 8.166, 18.978], [5.471, 4.731, 16.751], [2.13, 8.292, 18.665], [3.123, 6.491, 18.422], [2.144, 6.424, 22.129], [4.81, 8.179, 21.028], [3.314, 9.885, 18.419], [4.604, 1.089, 15.278], [9.446, 4.58, 18.557], [2.953, 0.207, 14.833], [3.853, 5.227, 14.094], [5.107, 1.185, 12.387], [0.661, 8.108, 17.429], [1.963, 7.704, 14.078], [6.706, 6.292, 13.274], [5.514, 8.624, 14.266], [-0.181, 2.677, 14.618], [4.195, 3.084, 16.882], [-0.606, 9.661, 16.785], [6.814, 6.016, 17.571], [9.073, 8.155, 15.582], [9.489, 8.282, 12.448], [7.139, 8.313, 15.634], [7.372, 8.361, 18.415]]}, "run_times": ["melt and quench of 2 cells with the learned potential PET-MAD, 64 runs (158 atoms): 2,712 to 5,168 s each on 4 vCPUs (AMD EPYC, Intel Xeon).", "r²SCAN relaxation, 124 runs (158 atoms): 103 to 993 s each on 16 vCPUs (AMD EPYC, Intel Xeon).", "HSE06 single point, 3 runs (158 atoms): 887 to 1,082 s each on 16 vCPUs (Intel Xeon)."]}